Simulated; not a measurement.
{"formula": "Hf3Mn2Si4", "space_group": "C2/m", "property": "plasma frequency and Fermi velocity", "method": {"name": "r²SCAN", "program": "The DFT code and BoltzTraP2 26.3.1", "known_error": "In our tests on 28 metals, its plasma frequencies missed the measured ones by 13% in the median and were mostly too high, most of all in the magnets Fe and FeSn, at 1.7 and 2.6 times the measured."}, "notes": ["BoltzTraP2 interpolated the bands from 1662 irreducible k-points. The sums over the Fermi surface are at 300 K, without spin–orbit coupling. The plasma frequency is Drude's, unscreened. All electrons are taken to have one mean free path λ, which isn't calculated. Correlations that make electrons heavier are left out.", "These are the figures of the magnetic order that is given, and can change much with that order.", "The remaining notes are on the crystal's structure and ground state.", "r²SCAN can give a metal moments that are too large, or that the real one lacks, and can choose the wrong order."], "structure": {"cell": {"a": 10.296, "b": 3.837, "c": 7.654, "beta": 111.09}, "sites": [["Hf", "2a", 0, 0, 0], ["Hf", "4i", 0.3741, 0, 0.3051], ["Mn", "4i", 0.3131, 0, 0.6406], ["Si", "4i", 0.0773, 0, 0.4075], ["Si", "4i", 0.2865, 0, 0.9299]], "relaxed_in": "r²SCAN", "starting_structure": "a calculated one from the Alexandria database"}, "values": {"plasma_frequency_eV": 1.78, "rms_fermi_velocity_1e5_m_per_s": 1.96, "resistivity_times_mean_free_path_1e-16_ohm_m2": 33.7, "lowest_plasma_frequency_eV": 1.63, "highest_plasma_frequency_eV": 1.94, "resistivity_times_mean_free_path_along_best_axis_1e-16_ohm_m2": 28.8, "resistivity_times_mean_free_path_along_worst_axis_1e-16_ohm_m2": 40.4}, "ground_state": {"method": "r²SCAN", "program": "dft", "energy_above_hull_meV_per_atom": 110, "magnetic_order": "antiferromagnetic"}, "notes_on_the_results": {"notes": ["The plasma frequency is 1.94 eV along b, 1.76 at 13° from [101] and 1.63 at 5° from [10−1], with a root mean square of 1.78. On their own k-mesh, these sums have 0.49 states per eV and atom at the Fermi level.", "The resistivity times λ is 28.8 × 10⁻¹⁶ Ω m² along b, 33.7 at 17° from the normal to the ab plane and 40.4 at 17° from a, with a harmonic mean of 33.7."]}, "run_times": {"this_property": ["r²SCAN single point with band energies, 10 runs (18 atoms, 400 k-points, spin-polarised): from 44 s (bands at 82 k-points) to 2.4 min (bands at 320 k-points) on 16 vCPUs (AMD EPYC), summing to 16 min.", "BoltzTraP2, band interpolation and Boltzmann transport, 4 runs (18 atoms, 14 bands): from 4 s (82 irreducible k-points) to 13 s (1,662 irreducible k-points) on 4 vCPUs (AMD EPYC), summing to 27 s.", "Together these used 4.4 vCPU-hours."]}}